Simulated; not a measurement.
{"formula": "Ba3InSe4Cl", "space_group": "I4/mcm", "property": "band gap", "method": {"name": "HSE06, without phonons or spin–orbit coupling, but for the values that name the coupling", "program": "dft", "known_error": "In our tests on 150 semiconductors to which it gave 1 to 4 eV, HSE06 missed the measured gap by 0.3 eV on average, and was up to about 1 eV too narrow in ionic ones."}, "notes": ["The change that spin–orbit coupling makes to the gap is from HSE06 made self-consistent with it.", "In our tests on 16 gaps under 4 eV, HSE06 with the coupling was 0.2 eV narrower than measured on average, and it can be 1 eV narrower in an ionic crystal.", "Coordinates of k are in the reciprocal axes of the conventional cell."], "structure": {"cell": {"a": 8.527, "c": 15.142}, "sites": [["Ba", "4a", 0, 0, 0.25], ["Ba", "8h", 0.1527, 0.6527, 0], ["In", "4b", 0, 0.5, 0.25], ["Se", "16l", 0.1627, 0.6627, 0.3575], ["Cl", "4c", 0, 0, 0]], "relaxed_in": "r²SCAN+rVV10", "starting_structure": "a measured one from the Crystallography Open Database"}, "values": {"band_gap_eV": 3.3, "gap_type": "indirect", "valence_top_at": "Γ", "conduction_bottom_at": "zone-boundary point k = (0, 0, 1)", "least_direct_gap_eV": 3.36, "least_direct_gap_at": "zone-boundary point k = (0, 0, 1)", "band_gap_with_spin_orbit_eV": 3.18, "least_direct_gap_with_spin_orbit_eV": 3.29}, "ground_state": {"method": "r²SCAN+rVV10", "program": "dft", "energy_above_hull_meV_per_atom": 0, "band_gap_eV": 2.81, "magnetic_order": "none"}, "run_times": {"this_property": ["HSE06 single point with band energies, 2 runs (18 atoms): 26 s (2×2×2 k-mesh, bands at 2 k-points) and 40 s (16 k-points, bands at 3 k-points) on 16 vCPUs (AMD EPYC).", "r²SCAN+SOC single point with band energies (18 atoms, 16 k-points, with a search for the band edges over many further k-points): 48 s on 16 vCPUs (AMD EPYC).", "HSE06+SOC single point (18 atoms, 2×2×2 k-mesh): 94 s on 16 vCPUs (AMD EPYC).", "r²SCAN single point, 2 runs (18 atoms): 16 s (16 k-points) and 26 s (75 k-points) on 4 vCPUs (AMD EPYC).", "r²SCAN single point with band energies (18 atoms, 16 k-points, bands at 37 k-points): 11 s on 16 vCPUs (Intel Xeon).", "r²SCAN single point with band energies (18 atoms, 16 k-points, bands at 13 k-points): 25 s on 4 vCPUs (AMD EPYC).", "Together these used 63 vCPU-minutes."]}}